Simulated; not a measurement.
{"formula": "Na3Sr2OsO6", "space_group": "C2/m", "property": "a calculation that gave no result", "of": {"calculation": "magnetocrystalline anisotropy", "settings": {"functional": "r2SCAN", "self-consistent": false}}, "method": {"name": "magnetocrystalline anisotropy, for the crystal as relaxed in r²SCAN", "program": "dft"}, "notes": ["The remaining notes are on the crystal's structure and ground state.", "With spin–orbit coupling a gap in r²SCAN is usually too narrow, so it needn't be nearer the real one than the gap without.", "The magnetic orders were compared without spin–orbit coupling, which is strong on Os, and can change which is lowest.", "r²SCAN can choose the wrong magnetic order, or give one to a crystal that really has none."], "caution": "The crystal's structure or ground state is in some doubt; see the notes after the results.", "structure": {"cell": {"a": 5.924, "b": 10.43, "c": 5.8, "beta": 109.32}, "sites": [["Na", "2a", 0, 0, 0], ["Na", "4g", 0, 0.3566, 0], ["Sr", "4h", 0, 0.1687, 0.5], ["Os", "2d", 0, 0.5, 0.5], ["O", "4i", 0.286, 0, 0.7049], ["O", "8j", 0.2056, 0.3641, 0.7167]], "relaxed_in": "r²SCAN", "starting_structure": "a calculated one from the Alexandria database"}, "ground_state": {"method": "r²SCAN", "program": "dft", "energy_above_hull_meV_per_atom": 32, "magnetic_order": "antiferromagnetic"}, "notes_on_the_results": {"notes": ["The anisotropy is not settled, since second variation couldn't be solved, and self-consistent runs alone aren't made for an order of so low a symmetry. The finest k-mesh has 36 points, with a smearing of 0.05 eV.", "The remaining notes are on the crystal's structure and ground state.", "Without a U, the gap in r²SCAN of a compound with moments on an open d shell can be several times too narrow."]}, "run_times": {"this_calculation": ["r²SCAN single point with force-theorem magnetic anisotropy, stopped by an error (24 atoms, 36 k-points, spin-polarised): 53 s on 16 vCPUs (Intel Xeon).", "r²SCAN single point (24 atoms, 36 k-points, spin-polarised): 24 s on 16 vCPUs (Intel Xeon).", "pymatgen, Ewald sums of magnetic dipoles: 1 s on 4 vCPUs (Intel Xeon).", "Together these used 21 vCPU-minutes."]}}